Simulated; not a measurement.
{"formula": "C24H20Cl2O2", "space_group": "P-1", "property": "spin–orbit splittings at the band edges", "method": {"name": "r²SCAN with spin–orbit coupling", "program": "dft", "known_error": "In our tests on 11 semiconductors with no atom heavier than tellurium, r²SCAN's split-off energies were typically 5% under the measured ones (in Carrier and Wei, arXiv:cond-mat/0403409), while its gaps are usually too narrow, and its spin splittings have had only one test against measurement (Sakano et al., arXiv:1205.3005)."}, "notes": ["The bands, and so the gap, were made self-consistent with spin–orbit coupling, with no atom moved.", "The crystal has an inversion, which with time reversal keeps every level twofold, so no band's spins are split.", "Coordinates of k are in the reciprocal axes of the conventional cell.", "The remaining notes are on the crystal's structure and ground state.", "In a crystal of molecules, the gap in r²SCAN+rVV10 was typically 35 to 45% narrower than by G₀W₀ in our tests."], "values": {"r²SCAN_gap_without_the_coupling_eV": 2.62, "r²SCAN_gap_with_the_coupling_eV": 2.62, "valence_top_at": "near k = (0.02, 0.1, 0.15)", "conduction_bottom_at": "zone-boundary point k = (0.5, 0, 0)", "valence_spin_splitting_meV": 0, "valence_spin_splitting_coefficient_α_eV_Å": 0, "conduction_spin_splitting_meV": 0, "conduction_spin_splitting_coefficient_α_eV_Å": 0}, "structure": {"cell": {"a": 5.885, "b": 7.557, "c": 10.866, "alpha": 82.62, "beta": 75.42, "gamma": 82.93}, "sites": [["C", "2i", 0.0515, 0.3282, 0.3353], ["C", "2i", 0.0151, 0.7662, 0.4408], ["C", "2i", 0.1215, 0.3175, 0.4487], ["C", "2i", 0.1022, 0.3238, 0.0239], ["C", "2i", 0.1145, 0.6132, 0.9001], ["C", "2i", 0.1541, 0.744, 0.6679], ["C", "2i", 0.2086, 0.1354, 0.0481], ["C", "2i", 0.2196, 0.4394, 0.9228], ["C", "2i", 0.2364, 0.7323, 0.7873], ["C", "2i", 0.2205, 0.84, 0.4411], ["C", "2i", 0.2876, 0.8283, 0.5553], ["C", "2i", 0.4574, 0.3763, 0.8438], ["H", "2i", 0.1011, 0.062, 0.1307], ["H", "2i", 0.1575, 0.3924, 0.2488], ["H", "2i", 0.2267, 0.0598, 0.966], ["H", "2i", 0.2791, 0.3746, 0.4527], ["H", "2i", 0.3225, 0.9074, 0.3543], ["H", "2i", 0.384, 0.134, 0.0649], ["H", "2i", 0.4452, 0.8845, 0.5602], ["H", "2i", 0.4042, 0.612, 0.1073], ["H", "2i", 0.4674, 0.2355, 0.8285], ["H", "2i", 0.5009, 0.4531, 0.7502], ["O", "2i", 0.4025, 0.8117, 0.792], ["Cl", "2i", 0.0742, 0.2233, 0.7002]], "relaxed_in": "r²SCAN+rVV10", "starting_structure": "a measured one from the Crystallography Open Database"}, "ground_state": {"method": "r²SCAN+rVV10", "program": "dft", "energy_above_hull_meV_per_atom": 184, "magnetic_order": "none"}, "notes_on_the_results": {"notes": ["Without the coupling, neither edge is a threefold level that lies clear of the other bands, so no split-off energy is given.", "The remaining notes are on the crystal's structure and ground state.", "Its volume ends 9% smaller and its cell's b ends 7% shorter than in the measured structure from which it began. The calculation leaves out thermal and zero-point expansion."]}, "run_times": {"this_property": ["r²SCAN single point, 2 runs (48 atoms): 6 s (24 k-points) and 19 s (105 k-points) on 16 vCPUs (AMD EPYC).", "r²SCAN single point with band energies, 3 runs (48 atoms, 24 k-points): from 7 s (bands at 15 k-points) to 19 s (bands at 68 k-points) on 16 vCPUs (AMD EPYC), summing to 38 s.", "r²SCAN+SOC single point with band energies (48 atoms, 24 k-points, with a search for the band edges over many further k-points): 15 s on 16 vCPUs (AMD EPYC).", "Together these used 21 vCPU-minutes."]}}